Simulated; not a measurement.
{"formula": "CaAu2Si", "space_group": "Cmcm", "property": "band gap", "method": {"name": "HSE06, without phonons or spin–orbit coupling", "program": "dft", "known_error": "In our tests HSE06 closed several narrow gaps, of up to 0.3 eV, and an optical one of 0.75 eV. A zero can also be false where the real crystal has a lower symmetry."}, "caution": "The crystal's structure or ground state is in some doubt; see the notes after the results.", "structure": {"cell": {"a": 4.194, "b": 10.375, "c": 7.105}, "sites": [["Ca", "4c", 0, 0.0541, 0.25], ["Au", "8f", 0, 0.356, 0.051], ["Si", "4c", 0, 0.7681, 0.25]], "relaxed_in": "r²SCAN", "starting_structure": "a calculated one from the Alexandria database"}, "values": {"band_gap_eV": 0.0, "band_gap_with_spin_orbit_eV": null}, "ground_state": {"method": "r²SCAN", "program": "dft", "energy_above_hull_meV_per_atom": 52, "band_gap_eV": 0.0, "band_gap_with_spin_orbit_eV": 0.0, "magnetic_order": "none"}, "notes_on_the_results": {"notes": ["HSE06 with spin–orbit coupling wasn't run, since so plain a metal would have no gap with it either.", "The remaining notes are on the crystal's structure and ground state.", "Another structure of this formula, one from Alexandria in space group Cmcm too but with its atoms arranged differently, lies 13 meV per atom below the crystal."]}, "run_times": {"this_property": ["HSE06 single point with band energies (8 atoms, 108 k-points, bands at 11 k-points): 23 s on 16 vCPUs (AMD EPYC)."]}}